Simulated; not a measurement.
{"formula": "C10H12BrNO3", "space_group": "P2_1", "property": "Bader charges", "method": {"name": "r²SCAN+rVV10, with Bader's analysis of the density", "program": "our DFT code", "known_error": "In our tests on over 100 crystals, our DFT code's and VASP's mean charges of an element differed by 0.01 e in the median, and by about 0.3 e at most, in perchlorates, where our DFT code's match a calculation with all the electrons."}, "notes": ["Sites are numbered by element in the order of the structure's list, and are given only where an element's atoms differ by 0.05 e or more.", "A Bader charge is not an oxidation state: in a salt it's usually smaller, and in an alloy it also counts how the atoms share the space.", "Our own script averages the atoms' charges, and gives any maximum of the density on a bond between two like atoms of a non-metal or metalloid to those atoms.", "The remaining notes are on the crystal's structure and ground state.", "In a crystal of molecules, the gap in r²SCAN+rVV10 was typically 35 to 45% narrower than by G₀W₀ in our tests."], "values": {"mean_charges_e": {"C": 0.31, "H": 0.15, "O": -1.16, "N": -1.32, "Br": -0.08}, "charges_of_unlike_sites_e": {"C1": 0.55, "C2": 0.03, "C3": 0.51, "C4": -0.02, "C5": 0.58, "C6": 0.51, "C7": 0.48, "C8": 0.0, "C9": 0.0, "C10": 0.5, "H1": 0.1, "H2": 0.62, "H3": 0.01, "H4": 0.63, "H5": 0.03, "H6": 0.11, "H7": 0.03, "H8": 0.04, "H9": 0.02, "H10": 0.1, "H11": 0.04, "H12": 0.01, "O1": -1.2, "O2": -1.2, "O3": -1.09}, "mean_basin_volumes_Å3": {"C": 8.5, "H": 5.8, "O": 15.6, "N": 14.7, "Br": 34.3}}, "structure": {"cell": {"a": 7.563, "b": 7.032, "c": 9.741, "beta": 97.09}, "sites": [["C", "2a", 0.039, 0, 0.4575], ["C", "2a", 0.0512, 0.0414, 0.5978], ["C", "2a", 0.2137, 0.7601, 0.046], ["C", "2a", 0.2193, 0.0367, 0.6723], ["C", "2a", 0.2752, 0.4053, 0.1058], ["C", "2a", 0.336, 0.9434, 0.4661], ["C", "2a", 0.3472, 0.6081, 0.0976], ["C", "2a", 0.3659, 0.9883, 0.6056], ["C", "2a", 0.4138, 0.3201, 0.2153], ["C", "2a", 0.4498, 0.4836, 0.3178], ["H", "2a", 0.0645, 0.5819, 0.354], ["H", "2a", 0.1238, 0.8456, 0.2183], ["H", "2a", 0.1442, 0.4096, 0.1436], ["H", "2a", 0.1426, 0.3073, 0.9358], ["H", "2a", 0.1511, 0.7199, 0.9427], ["H", "2a", 0.2372, 0.0746, 0.7812], ["H", "2a", 0.2822, 0.8965, 0.0376], ["H", "2a", 0.3693, 0.1911, 0.2624], ["H", "2a", 0.3539, 0.48, 0.3936], ["H", "2a", 0.444, 0.9, 0.4093], ["H", "2a", 0.454, 0.606, 0.0306], ["H", "2a", 0.4666, 0.7877, 0.8332], ["O", "2a", 0.0762, 0.7795, 0.1322], ["O", "2a", 0.2664, 0.306, 0.9799], ["O", "2a", 0.4198, 0.6549, 0.2364], ["N", "2a", 0.1741, 0.9495, 0.3921], ["Br", "2a", 0.1861, 0.5202, 0.6537]], "relaxed_in": "r²SCAN+rVV10", "starting_structure": "a measured one from the Crystallography Open Database"}, "ground_state": {"method": "r²SCAN+rVV10", "program": "our DFT code", "energy_above_hull_meV_per_atom": 269, "magnetic_order": "none"}, "notes_on_the_results": {"notes": ["The basins leave out 2% of the cell, where the density is under 0.001 electrons per bohr³.", "The remaining notes are on the crystal's structure and ground state.", "Its volume ends 6% smaller than in the measured structure from which it began. The calculation leaves out thermal and zero-point expansion."]}, "run_times": {"this_property": ["Our DFT code, r²SCAN+rVV10 single point with Bader charges (54 atoms, 72 k-points): 25 s on 16 vCPUs (AMD EPYC)."]}}